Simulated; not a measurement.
{"material": "amorphous Zr₀.₈Nb₀.₂O₂.₁ on GaN", "family": "amorphous insulators on GaN and silicon carbide", "design": {"channel": "GaN", "host": "Zr", "guest": "Nb", "share": 0.2, "nitrogen": 0}, "what": "one periodic stack of amorphous Zr₀.₈Nb₀.₂O₂.₁ and GaN(0001), with two interfaces", "formula": "Ga120Nb6Zr24H18N120O72", "method": "Quenched from the melt with the learned potential PET-MAD, and partly relaxed in r²SCAN with the channel's inner planes held. The barriers use this stack's line-up, HSE06 edges for the channel, and dielectric-dependent PBE0 edges for the vibrating glass. The channel is two mirrored halves, whose backs are capped with hydrogen and face each other across a gap.", "check_against_measurements": {"summary": "Barriers for holes were compared with 18 photoemission values from three groups, mostly of simple oxides on GaN. A change of insulator within one group's values was 0.63 eV off, against 1.03 eV for predicting no change, but among the metal oxides alone it was hardly better than predicting no change. Barriers for electrons failed the same check (1.6 eV off, no better than no change), and oxynitrides, the interface's own dipole and the other properties are unchecked.", "properties": {"barrier for holes": {"bar": "missed, with an error in a change of 0.63 eV, where 0.5 was allowed and predicting no change gives 1.03", "least_change_taken_as_resolved": "0.65 eV"}}, "failed": {"barrier for electrons": "an error in a change of 1.63 eV, against a bar of 0.50 and 1.60 for predicting no change"}}, "known_limit": "Against 12 measured cases on GaN and SiC, ten of this method's conduction edges were within about 0.8 eV, as often high as low. MgO's was about 3 eV too low, and that of an oxide of Al and Ti 1.5 eV too high. So a change in the barrier for electrons between insulators was no better than predicting none.", "caveats": ["By our own rule, a cell is partly crystallised if its cations' strongest Bragg peak is over half a perfect crystal's. Glassy ones have 0.15 to 0.4 of it, and some lie between.", "The hybrid's gaps of these glasses can miss those of real films by about 2 eV either way. Silica's is 9.9 eV against a measured 8.9 (Afanas'ev and Stesmans, 2000), and MgO's barriers on GaN are 2.3 eV for holes and 0.1 for electrons, against a measured 1.2 and 2.8 (Supardan and colleagues, 2019)."], "against_photoemission": "This very pair wasn't compared. In the check's ZrO₂ on GaN, the insulator's conduction edge over the channel's valence edge is 0.32 eV below one group's measured value, and the barrier for holes is 0.75 eV above one group's measured value. This design may miss by another amount.", "quench_ps": 13.8, "partly_crystallised": false, "strongest_bragg_peak_of_the_cations": 0.34, "barriers_ev": {"electrons": 0.978, "holes": 1.138}, "r2scan_gap_at_one_k_point_ev": 1.948, "largest_force_left_ev_angstrom": 0.172, "structure_from_learned_potential": {"lattice_angstrom": [[9.567, 5.524, 0.0], [-9.567, 5.524, 0.0], [0.0, 0.0, 44.594]], "sites_fractional": [["Ga", 0.0053, 0.502, 0.6286], ["Ga", 0.166, 0.8343, 0.6299], ["Ga", 0.0014, 0.0065, 0.6285], ["Ga", 0.1682, 0.336, 0.6307], ["Ga", 0.34, 0.6712, 0.6283], ["Ga", 0.3307, 0.1654, 0.628], ["Ga", 0.5, 0.5022, 0.6279], ["Ga", 0.6681, 0.836, 0.6305], ["Ga", 0.4985, 0.9987, 0.6293], ["Ga", 0.6686, 0.3348, 0.6269], ["Ga", 0.8346, 0.6681, 0.6279], ["Ga", 0.8289, 0.1683, 0.6339], ["N", 0.1708, 0.6708, 0.6153], ["N", 0.3319, 0.9989, 0.6148], ["N", 0.1682, 0.1714, 0.6143], ["N", 0.3332, 0.5004, 0.6139], ["N", 0.5055, 0.8375, 0.6142], ["N", 0.5001, 0.3338, 0.6146], ["N", 0.6676, 0.6688, 0.6149], ["N", 0.8335, 0.0055, 0.6163], ["N", 0.666, 0.1669, 0.6151], ["N", 0.8365, 0.5022, 0.6141], ["N", 0.0001, 0.8366, 0.615], ["N", 0.9977, 0.3303, 0.6165], ["Ga", 0.1675, 0.6675, 0.5712], ["Ga", 0.3334, 0.9996, 0.5711], ["Ga", 0.167, 0.1679, 0.5709], ["Ga", 0.3328, 0.4995, 0.5708], ["Ga", 0.5012, 0.8339, 0.571], ["Ga", 0.4998, 0.3334, 0.5708], ["Ga", 0.6666, 0.6674, 0.5711], ["Ga", 0.8329, 0.0013, 0.572], ["Ga", 0.6672, 0.1661, 0.5714], ["Ga", 0.834, 0.5004, 0.5706], ["Ga", 0.0004, 0.8341, 0.5711], ["Ga", 0.9991, 0.3316, 0.5721], ["N", 0.0, 0.5, 0.5566], ["N", 0.1667, 0.8333, 0.5566], ["N", 0.0, 0.0, 0.5566], ["N", 0.1667, 0.3333, 0.5566], ["N", 0.3333, 0.6667, 0.5566], ["N", 0.3333, 0.1667, 0.5566], ["N", 0.5, 0.5, 0.5566], ["N", 0.6667, 0.8333, 0.5566], ["N", 0.5, 0.0, 0.5566], ["N", 0.6667, 0.3333, 0.5566], ["N", 0.8333, 0.6667, 0.5566], ["N", 0.8333, 0.1667, 0.5566], ["Ga", 0.0, 0.5, 0.5127], ["Ga", 0.1667, 0.8333, 0.5127], ["Ga", 0.0, 0.0, 0.5127], ["Ga", 0.1667, 0.3333, 0.5127], ["Ga", 0.3333, 0.6667, 0.5127], ["Ga", 0.3333, 0.1667, 0.5127], ["Ga", 0.5, 0.5, 0.5127], ["Ga", 0.6667, 0.8333, 0.5127], ["Ga", 0.5, 0.0, 0.5127], ["Ga", 0.6667, 0.3333, 0.5127], ["Ga", 0.8333, 0.6667, 0.5127], ["Ga", 0.8333, 0.1667, 0.5127], ["N", 0.1667, 0.6667, 0.4983], ["N", 0.3333, 1.0, 0.4983], ["N", 0.1667, 0.1667, 0.4983], ["N", 0.3333, 0.5, 0.4983], ["N", 0.5, 0.8333, 0.4983], ["N", 0.5, 0.3333, 0.4983], ["N", 0.6667, 0.6667, 0.4983], ["N", 0.8333, 1.0, 0.4983], ["N", 0.6667, 0.1667, 0.4983], ["N", 0.8333, 0.5, 0.4983], ["N", 0.0, 0.8333, 0.4983], ["N", 1.0, 0.3333, 0.4983], ["Ga", 0.1667, 0.6667, 0.4545], ["Ga", 0.3333, 1.0, 0.4545], ["Ga", 0.1667, 0.1667, 0.4545], ["Ga", 0.3333, 0.5, 0.4545], ["Ga", 0.5, 0.8333, 0.4545], ["Ga", 0.5, 0.3333, 0.4545], ["Ga", 0.6667, 0.6667, 0.4545], ["Ga", 0.8333, 1.0, 0.4545], ["Ga", 0.6667, 0.1667, 0.4545], ["Ga", 0.8333, 0.5, 0.4545], ["Ga", 0.0, 0.8333, 0.4545], ["Ga", 1.0, 0.3333, 0.4545], ["N", 0.0, 0.5, 0.4401], ["N", 0.1667, 0.8333, 0.4401], ["N", 0.0, 0.0, 0.4401], ["N", 0.1667, 0.3333, 0.4401], ["N", 0.3333, 0.6667, 0.4401], ["N", 0.3333, 0.1667, 0.4401], ["N", 0.5, 0.5, 0.4401], ["N", 0.6667, 0.8333, 0.4401], ["N", 0.5, 0.0, 0.4401], ["N", 0.6667, 0.3333, 0.4401], ["N", 0.8333, 0.6667, 0.4401], ["N", 0.8333, 0.1667, 0.4401], ["Ga", 0.0, 0.5, 0.3962], ["Ga", 0.1667, 0.8333, 0.3962], ["Ga", 0.0, 0.0, 0.3962], ["Ga", 0.1667, 0.3333, 0.3962], ["Ga", 0.3333, 0.6667, 0.3962], ["Ga", 0.3333, 0.1667, 0.3962], ["Ga", 0.5, 0.5, 0.3962], ["Ga", 0.6667, 0.8333, 0.3962], ["Ga", 0.5, 0.0, 0.3962], ["Ga", 0.6667, 0.3333, 0.3962], ["Ga", 0.8333, 0.6667, 0.3962], ["Ga", 0.8333, 0.1667, 0.3962], ["N", 0.1667, 0.6667, 0.3819], ["N", 0.3333, 1.0, 0.3819], ["N", 0.1667, 0.1667, 0.3819], ["N", 0.3333, 0.5, 0.3819], ["N", 0.5, 0.8333, 0.3819], ["N", 0.5, 0.3333, 0.3819], ["N", 0.6667, 0.6667, 0.3819], ["N", 0.8333, 1.0, 0.3819], ["N", 0.6667, 0.1667, 0.3819], ["N", 0.8333, 0.5, 0.3819], ["N", 0.0, 0.8333, 0.3819], ["N", 1.0, 0.3333, 0.3819], ["H", 0.3333, 1.0, 0.359], ["H", 0.1667, 0.1667, 0.359], ["H", 0.3333, 0.5, 0.359], ["H", 0.5, 0.8333, 0.359], ["H", 0.6667, 0.6667, 0.359], ["H", 0.6667, 0.1667, 0.359], ["H", 0.8333, 0.5, 0.359], ["H", 0.0, 0.8333, 0.359], ["H", 1.0, 0.3333, 0.359], ["Ga", 0.0014, 0.5043, 0.0015], ["Ga", 0.1676, 0.8363, 0.001], ["Ga", 0.01, 0.0051, 0.9966], ["Ga", 0.1696, 0.3365, 0.0069], ["Ga", 0.3394, 0.6751, 1.0], ["Ga", 0.3399, 0.1717, 0.0015], ["Ga", 0.5037, 0.4996, 0.0006], ["Ga", 0.6638, 0.8302, 0.9966], ["Ga", 0.5006, 0.0004, 0.0006], ["Ga", 0.6677, 0.3372, 0.9971], ["Ga", 0.8379, 0.6729, 0.0006], ["Ga", 0.8315, 0.1651, 0.0066], ["N", 0.1704, 0.6701, 0.0154], ["N", 0.335, 0.0023, 0.0147], ["N", 0.1684, 0.1695, 0.015], ["N", 0.3358, 0.5042, 0.0139], ["N", 0.5058, 0.8368, 0.0152], ["N", 0.5061, 0.3363, 0.0156], ["N", 0.6689, 0.6705, 0.0145], ["N", 0.8369, 0.9991, 0.0114], ["N", 0.6685, 0.1713, 0.0144], ["N", 0.8334, 0.5023, 0.0139], ["N", 0.0029, 0.8402, 0.0149], ["N", 0.9998, 0.3327, 0.015], ["Ga", 0.1679, 0.6679, 0.0584], ["Ga", 0.3333, 0.9997, 0.0583], ["Ga", 0.1664, 0.1648, 0.0589], ["Ga", 0.3358, 0.5027, 0.0587], ["Ga", 0.5015, 0.8339, 0.0581], ["Ga", 0.5016, 0.334, 0.0584], ["Ga", 0.6674, 0.6678, 0.0578], ["Ga", 0.8336, 0.997, 0.0575], ["Ga", 0.665, 0.1678, 0.0586], ["Ga", 0.8322, 0.5001, 0.0577], ["Ga", 0.0004, 0.834, 0.0581], ["Ga", 0.9999, 0.3344, 0.0599], ["N", 0.0, 0.5, 0.0726], ["N", 0.1667, 0.8333, 0.0726], ["N", 0.0, 0.0, 0.0726], ["N", 0.1667, 0.3333, 0.0726], ["N", 0.3333, 0.6667, 0.0726], ["N", 0.3333, 0.1667, 0.0726], ["N", 0.5, 0.5, 0.0726], ["N", 0.6667, 0.8333, 0.0726], ["N", 0.5, 0.0, 0.0726], ["N", 0.6667, 0.3333, 0.0726], ["N", 0.8333, 0.6667, 0.0726], ["N", 0.8333, 0.1667, 0.0726], ["Ga", 0.0, 0.5, 0.1165], ["Ga", 0.1667, 0.8333, 0.1165], ["Ga", 0.0, 0.0, 0.1165], ["Ga", 0.1667, 0.3333, 0.1165], ["Ga", 0.3333, 0.6667, 0.1165], ["Ga", 0.3333, 0.1667, 0.1165], ["Ga", 0.5, 0.5, 0.1165], ["Ga", 0.6667, 0.8333, 0.1165], ["Ga", 0.5, 0.0, 0.1165], ["Ga", 0.6667, 0.3333, 0.1165], ["Ga", 0.8333, 0.6667, 0.1165], ["Ga", 0.8333, 0.1667, 0.1165], ["N", 0.1667, 0.6667, 0.1308], ["N", 0.3333, 1.0, 0.1308], ["N", 0.1667, 0.1667, 0.1308], ["N", 0.3333, 0.5, 0.1308], ["N", 0.5, 0.8333, 0.1308], ["N", 0.5, 0.3333, 0.1308], ["N", 0.6667, 0.6667, 0.1308], ["N", 0.8333, 1.0, 0.1308], ["N", 0.6667, 0.1667, 0.1308], ["N", 0.8333, 0.5, 0.1308], ["N", 0.0, 0.8333, 0.1308], ["N", 1.0, 0.3333, 0.1308], ["Ga", 0.1667, 0.6667, 0.1747], ["Ga", 0.3333, 1.0, 0.1747], ["Ga", 0.1667, 0.1667, 0.1747], ["Ga", 0.3333, 0.5, 0.1747], ["Ga", 0.5, 0.8333, 0.1747], ["Ga", 0.5, 0.3333, 0.1747], ["Ga", 0.6667, 0.6667, 0.1747], ["Ga", 0.8333, 1.0, 0.1747], ["Ga", 0.6667, 0.1667, 0.1747], ["Ga", 0.8333, 0.5, 0.1747], ["Ga", 0.0, 0.8333, 0.1747], ["Ga", 1.0, 0.3333, 0.1747], ["N", 0.0, 0.5, 0.1891], ["N", 0.1667, 0.8333, 0.1891], ["N", 0.0, 0.0, 0.1891], ["N", 0.1667, 0.3333, 0.1891], ["N", 0.3333, 0.6667, 0.1891], ["N", 0.3333, 0.1667, 0.1891], ["N", 0.5, 0.5, 0.1891], ["N", 0.6667, 0.8333, 0.1891], ["N", 0.5, 0.0, 0.1891], ["N", 0.6667, 0.3333, 0.1891], ["N", 0.8333, 0.6667, 0.1891], ["N", 0.8333, 0.1667, 0.1891], ["Ga", 0.0, 0.5, 0.233], ["Ga", 0.1667, 0.8333, 0.233], ["Ga", 0.0, 0.0, 0.233], ["Ga", 0.1667, 0.3333, 0.233], ["Ga", 0.3333, 0.6667, 0.233], ["Ga", 0.3333, 0.1667, 0.233], ["Ga", 0.5, 0.5, 0.233], ["Ga", 0.6667, 0.8333, 0.233], ["Ga", 0.5, 0.0, 0.233], ["Ga", 0.6667, 0.3333, 0.233], ["Ga", 0.8333, 0.6667, 0.233], ["Ga", 0.8333, 0.1667, 0.233], ["N", 0.1667, 0.6667, 0.2473], ["N", 0.3333, 1.0, 0.2473], ["N", 0.1667, 0.1667, 0.2473], ["N", 0.3333, 0.5, 0.2473], ["N", 0.5, 0.8333, 0.2473], ["N", 0.5, 0.3333, 0.2473], ["N", 0.6667, 0.6667, 0.2473], ["N", 0.8333, 1.0, 0.2473], ["N", 0.6667, 0.1667, 0.2473], ["N", 0.8333, 0.5, 0.2473], ["N", 0.0, 0.8333, 0.2473], ["N", 1.0, 0.3333, 0.2473], ["H", 0.3333, 1.0, 0.2702], ["H", 0.1667, 0.1667, 0.2702], ["H", 0.3333, 0.5, 0.2702], ["H", 0.5, 0.8333, 0.2702], ["H", 0.6667, 0.6667, 0.2702], ["H", 0.6667, 0.1667, 0.2702], ["H", 0.8333, 0.5, 0.2702], ["H", 0.0, 0.8333, 0.2702], ["H", 1.0, 0.3333, 0.2702], ["O", 0.7629, 0.6204, 0.7679], ["O", 0.5203, 0.506, 0.9605], ["O", 0.1939, 0.8865, 0.8527], ["O", 0.9164, 0.4759, 0.7337], ["Zr", 0.8464, 0.4959, 0.6919], ["O", 0.3258, 0.7734, 0.8327], ["O", 0.3492, 0.7069, 0.9595], ["Zr", 0.7244, 0.6771, 0.8085], ["O", 0.2756, 0.5514, 0.8596], ["O", 0.5579, 0.1006, 0.7828], ["Zr", 0.8256, 0.5221, 0.8614], ["O", 0.4927, 0.9826, 0.6701], ["O", 0.7863, 0.6871, 0.854], ["O", 0.5863, 0.3546, 0.7664], ["O", 0.6533, 0.9215, 0.8882], ["O", 0.2849, 0.9365, 0.7907], ["O", 0.024, 0.6118, 0.8471], ["Zr", 0.6243, 0.0715, 0.7011], ["O", 0.6557, 0.1153, 0.9111], ["O", 0.1446, 0.0122, 0.9019], ["O", 0.2395, 0.0497, 0.7259], ["Zr", 0.4613, 0.9861, 0.8192], ["O", 0.3803, 0.6727, 0.6677], ["O", 0.7573, 0.4931, 0.8186], ["O", 0.0256, 0.4986, 0.9621], ["O", 0.3027, 0.2054, 0.7755], ["O", 0.5269, 0.853, 0.7914], ["O", 0.0627, 0.7199, 0.906], ["O", 0.9798, 0.2592, 0.8752], ["O", 0.4515, 0.1233, 0.8462], ["Zr", 0.6183, 0.278, 0.9145], ["O", 0.0258, 0.5946, 0.7848], ["O", 0.499, 0.4908, 0.6701], ["O", 0.2746, 0.4061, 0.8145], ["O", 0.2699, 0.6093, 0.7249], ["Nb", 0.9522, 0.9855, 0.8215], ["O", 0.1288, 0.5307, 0.9025], ["O", 0.8462, 0.7017, 0.9596], ["O", 0.8333, 0.6559, 0.6701], ["Zr", 0.3405, 0.5178, 0.6925], ["Zr", 0.4013, 0.0908, 0.7542], ["O", 0.554, 0.6532, 0.901], ["Zr", 0.4888, 0.3149, 0.6914], ["O", 0.5645, 0.681, 0.7291], ["O", 0.6668, 0.3309, 0.9566], ["O", 0.0535, 0.0246, 0.9561], ["O", 0.4081, 0.3902, 0.725], ["O", 0.68, 0.5204, 0.7153], ["Nb", 0.1635, 0.3815, 0.886], ["O", 0.9397, 0.8486, 0.7159], ["O", 0.8284, 0.2774, 0.7805], ["O", 0.3437, 0.2018, 0.9623], ["Zr", 0.2402, 0.1913, 0.9273], ["O", 0.9679, 0.8213, 0.8106], ["O", 0.5168, 0.0041, 0.9607], ["O", 0.5236, 0.5746, 0.788], ["O", 0.6988, 0.8347, 0.6713], ["Zr", 0.8035, 0.4404, 0.7762], ["O", 0.7561, 0.3194, 0.8739], ["Zr", 0.0129, 0.8476, 0.9289], ["O", 0.1913, 0.3655, 0.6715], ["O", 0.7803, 0.8843, 0.7981], ["Zr", 0.1147, 0.5141, 0.7535], ["O", 0.8684, 0.9807, 0.8571], ["O", 0.3327, 0.1649, 0.6698], ["O", 0.6454, 0.8187, 0.9554], ["Zr", 0.1213, 0.7728, 0.8113], ["Nb", 0.6914, 0.7791, 0.8761], ["O", 0.7886, 0.1631, 0.6749], ["Zr", 0.5304, 0.8873, 0.9305], ["O", 0.6762, 0.987, 0.7407], ["Nb", 0.1108, 0.9615, 0.6945], ["Zr", 0.3873, 0.627, 0.8185], ["Zr", 0.7666, 0.1341, 0.8721], ["Zr", 0.2085, 0.7054, 0.8731], ["O", 0.2904, 0.6363, 0.78], ["O", 0.3472, 0.8063, 0.9063], ["O", 0.0359, 0.039, 0.6693], ["Zr", 0.7315, 0.0615, 0.7829], ["O", 0.1495, 0.847, 0.6715], ["O", 0.7079, 0.4949, 0.9034], ["O", 0.4159, 0.2012, 0.9037], ["O", 0.9984, 0.5107, 0.6695], ["O", 0.5479, 0.1956, 0.7192], ["Nb", 0.183, 0.2574, 0.79], ["Zr", 0.1638, 0.6564, 0.9393], ["O", 0.97, 0.1361, 0.7965], ["O", 0.8259, 0.7998, 0.9076], ["Zr", 0.7425, 0.7341, 0.7], ["O", 0.2493, 0.2714, 0.8777], ["O", 0.1526, 0.1087, 0.827], ["Zr", 0.2758, 0.0956, 0.8636], ["O", 0.4132, 0.923, 0.7353], ["O", 0.6709, 0.3477, 0.6695], ["O", 0.1414, 0.8155, 0.9602], ["Nb", 0.5645, 0.502, 0.7515], ["O", 0.6782, 0.066, 0.8316], ["Zr", 0.4575, 0.7823, 0.7492], ["O", 0.1819, 0.3405, 0.9269], ["O", 0.5802, 0.7083, 0.8388], ["O", 0.1332, 0.3466, 0.7596], ["Zr", 0.669, 0.6177, 0.9332]]}, "structure_after_r2scan": {"lattice_angstrom": [[9.567, 5.524, 0.0], [-9.567, 5.524, 0.0], [0.0, 0.0, 44.594]], "sites_fractional": [["Ga", 0.0028, 0.4979, 0.6283], ["Ga", 0.1635, 0.8299, 0.6296], ["Ga", 0.0003, 0.002, 0.6285], ["Ga", 0.1663, 0.3313, 0.6299], ["Ga", 0.338, 0.6663, 0.6289], ["Ga", 0.3299, 0.1626, 0.6273], ["Ga", 0.499, 0.4982, 0.6286], ["Ga", 0.6662, 0.8316, 0.6301], ["Ga", 0.4961, 0.994, 0.6287], ["Ga", 0.6668, 0.3308, 0.6267], ["Ga", 0.8319, 0.6629, 0.6277], ["Ga", 0.8261, 0.163, 0.6336], ["N", 0.1693, 0.6667, 0.6154], ["N", 0.3296, 0.9947, 0.6146], ["N", 0.166, 0.1666, 0.614], ["N", 0.3327, 0.4967, 0.614], ["N", 0.5028, 0.8321, 0.6141], ["N", 0.4997, 0.3316, 0.6142], ["N", 0.6658, 0.6649, 0.6147], ["N", 0.8322, 0.0012, 0.6163], ["N", 0.6639, 0.1627, 0.6149], ["N", 0.8346, 0.4979, 0.6138], ["N", 0.9978, 0.8322, 0.6148], ["N", 0.9954, 0.3262, 0.6163], ["Ga", 0.1675, 0.6671, 0.5714], ["Ga", 0.333, 0.9989, 0.571], ["Ga", 0.1666, 0.1673, 0.5708], ["Ga", 0.3331, 0.4994, 0.5709], ["Ga", 0.5007, 0.833, 0.571], ["Ga", 0.5, 0.3336, 0.5707], ["Ga", 0.6662, 0.6668, 0.5711], ["Ga", 0.8329, 0.0008, 0.572], ["Ga", 0.6669, 0.1656, 0.5713], ["Ga", 0.8337, 0.5, 0.5705], ["Ga", 0.0, 0.8336, 0.5711], ["Ga", 0.9988, 0.3312, 0.572], ["N", 0.0, 0.5, 0.5566], ["N", 0.1667, 0.8333, 0.5566], ["N", 0.0, 0.0, 0.5566], ["N", 0.1667, 0.3333, 0.5566], ["N", 0.3333, 0.6667, 0.5566], ["N", 0.3333, 0.1667, 0.5566], ["N", 0.5, 0.5, 0.5566], ["N", 0.6667, 0.8333, 0.5566], ["N", 0.5, 0.0, 0.5566], ["N", 0.6667, 0.3333, 0.5566], ["N", 0.8333, 0.6667, 0.5566], ["N", 0.8333, 0.1667, 0.5566], ["Ga", 0.0, 0.5, 0.5127], ["Ga", 0.1667, 0.8333, 0.5127], ["Ga", 0.0, 0.0, 0.5127], ["Ga", 0.1667, 0.3333, 0.5127], ["Ga", 0.3333, 0.6667, 0.5127], ["Ga", 0.3333, 0.1667, 0.5127], ["Ga", 0.5, 0.5, 0.5127], ["Ga", 0.6667, 0.8333, 0.5127], ["Ga", 0.5, 0.0, 0.5127], ["Ga", 0.6667, 0.3333, 0.5127], ["Ga", 0.8333, 0.6667, 0.5127], ["Ga", 0.8333, 0.1667, 0.5127], ["N", 0.1667, 0.6667, 0.4983], ["N", 0.3333, 1.0, 0.4983], ["N", 0.1667, 0.1667, 0.4983], ["N", 0.3333, 0.5, 0.4983], ["N", 0.5, 0.8333, 0.4983], ["N", 0.5, 0.3333, 0.4983], ["N", 0.6667, 0.6667, 0.4983], ["N", 0.8333, 1.0, 0.4983], ["N", 0.6667, 0.1667, 0.4983], ["N", 0.8333, 0.5, 0.4983], ["N", 0.0, 0.8333, 0.4983], ["N", 1.0, 0.3333, 0.4983], ["Ga", 0.1667, 0.6667, 0.4545], ["Ga", 0.3333, 1.0, 0.4545], ["Ga", 0.1667, 0.1667, 0.4545], ["Ga", 0.3333, 0.5, 0.4545], ["Ga", 0.5, 0.8333, 0.4545], ["Ga", 0.5, 0.3333, 0.4545], ["Ga", 0.6667, 0.6667, 0.4545], ["Ga", 0.8333, 1.0, 0.4545], ["Ga", 0.6667, 0.1667, 0.4545], ["Ga", 0.8333, 0.5, 0.4545], ["Ga", 0.0, 0.8333, 0.4545], ["Ga", 1.0, 0.3333, 0.4545], ["N", 0.0, 0.5, 0.4401], ["N", 0.1667, 0.8333, 0.4401], ["N", 0.0, 0.0, 0.4401], ["N", 0.1667, 0.3333, 0.4401], ["N", 0.3333, 0.6667, 0.4401], ["N", 0.3333, 0.1667, 0.4401], ["N", 0.5, 0.5, 0.4401], ["N", 0.6667, 0.8333, 0.4401], ["N", 0.5, 0.0, 0.4401], ["N", 0.6667, 0.3333, 0.4401], ["N", 0.8333, 0.6667, 0.4401], ["N", 0.8333, 0.1667, 0.4401], ["Ga", 0.0, 0.5, 0.3962], ["Ga", 0.1667, 0.8333, 0.3962], ["Ga", 0.0, 0.0, 0.3962], ["Ga", 0.1667, 0.3333, 0.3962], ["Ga", 0.3333, 0.6667, 0.3962], ["Ga", 0.3333, 0.1667, 0.3962], ["Ga", 0.5, 0.5, 0.3962], ["Ga", 0.6667, 0.8333, 0.3962], ["Ga", 0.5, 0.0, 0.3962], ["Ga", 0.6667, 0.3333, 0.3962], ["Ga", 0.8333, 0.6667, 0.3962], ["Ga", 0.8333, 0.1667, 0.3962], ["N", 0.1667, 0.6667, 0.3819], ["N", 0.3333, 1.0, 0.3819], ["N", 0.1667, 0.1667, 0.3819], ["N", 0.3333, 0.5, 0.3819], ["N", 0.5, 0.8333, 0.3819], ["N", 0.5, 0.3333, 0.3819], ["N", 0.6667, 0.6667, 0.3819], ["N", 0.8333, 1.0, 0.3819], ["N", 0.6667, 0.1667, 0.3819], ["N", 0.8333, 0.5, 0.3819], ["N", 0.0, 0.8333, 0.3819], ["N", 1.0, 0.3333, 0.3819], ["H", 0.3333, 1.0, 0.359], ["H", 0.1667, 0.1667, 0.359], ["H", 0.3333, 0.5, 0.359], ["H", 0.5, 0.8333, 0.359], ["H", 0.6667, 0.6667, 0.359], ["H", 0.6667, 0.1667, 0.359], ["H", 0.8333, 0.5, 0.359], ["H", 0.0, 0.8333, 0.359], ["H", 1.0, 0.3333, 0.359], ["Ga", 0.9998, 0.5019, 0.0015], ["Ga", 0.1654, 0.8335, 0.0003], ["Ga", 0.0076, 0.0019, 0.9967], ["Ga", 0.1685, 0.3359, 0.0058], ["Ga", 0.3382, 0.6748, 0.0005], ["Ga", 0.3382, 0.1718, 0.0004], ["Ga", 0.5024, 0.5015, 0.0004], ["Ga", 0.6634, 0.8329, 0.9974], ["Ga", 0.4975, 0.0017, 0.998], ["Ga", 0.6656, 0.339, 0.996], ["Ga", 0.835, 0.6697, 0.0013], ["Ga", 0.8318, 0.1654, 0.0061], ["N", 0.1683, 0.6685, 0.0155], ["N", 0.3324, 0.0016, 0.014], ["N", 0.1668, 0.1684, 0.0144], ["N", 0.3342, 0.5038, 0.0142], ["N", 0.5037, 0.8402, 0.0149], ["N", 0.5041, 0.3365, 0.0151], ["N", 0.668, 0.6718, 0.0147], ["N", 0.8377, 0.0, 0.0122], ["N", 0.6672, 0.1718, 0.0127], ["N", 0.8316, 0.4994, 0.0142], ["N", 0.0012, 0.8375, 0.0147], ["N", 0.9996, 0.3318, 0.0155], ["Ga", 0.1675, 0.6678, 0.0584], ["Ga", 0.3331, 0.9996, 0.0577], ["Ga", 0.1664, 0.165, 0.0585], ["Ga", 0.3352, 0.5022, 0.0587], ["Ga", 0.5011, 0.8348, 0.0579], ["Ga", 0.5013, 0.334, 0.058], ["Ga", 0.6671, 0.6679, 0.0579], ["Ga", 0.8339, 0.9974, 0.0576], ["Ga", 0.6642, 0.1676, 0.0578], ["Ga", 0.8318, 0.4994, 0.0578], ["Ga", 0.0003, 0.8338, 0.058], ["Ga", 0.0002, 0.3342, 0.0598], ["N", 0.0, 0.5, 0.0726], ["N", 0.1667, 0.8333, 0.0726], ["N", 0.0, 0.0, 0.0726], ["N", 0.1667, 0.3333, 0.0726], ["N", 0.3333, 0.6667, 0.0726], ["N", 0.3333, 0.1667, 0.0726], ["N", 0.5, 0.5, 0.0726], ["N", 0.6667, 0.8333, 0.0726], ["N", 0.5, 0.0, 0.0726], ["N", 0.6667, 0.3333, 0.0726], ["N", 0.8333, 0.6667, 0.0726], ["N", 0.8333, 0.1667, 0.0726], ["Ga", 0.0, 0.5, 0.1165], ["Ga", 0.1667, 0.8333, 0.1165], ["Ga", 0.0, 0.0, 0.1165], ["Ga", 0.1667, 0.3333, 0.1165], ["Ga", 0.3333, 0.6667, 0.1165], ["Ga", 0.3333, 0.1667, 0.1165], ["Ga", 0.5, 0.5, 0.1165], ["Ga", 0.6667, 0.8333, 0.1165], ["Ga", 0.5, 0.0, 0.1165], ["Ga", 0.6667, 0.3333, 0.1165], ["Ga", 0.8333, 0.6667, 0.1165], ["Ga", 0.8333, 0.1667, 0.1165], ["N", 0.1667, 0.6667, 0.1308], ["N", 0.3333, 1.0, 0.1308], ["N", 0.1667, 0.1667, 0.1308], ["N", 0.3333, 0.5, 0.1308], ["N", 0.5, 0.8333, 0.1308], ["N", 0.5, 0.3333, 0.1308], ["N", 0.6667, 0.6667, 0.1308], ["N", 0.8333, 1.0, 0.1308], ["N", 0.6667, 0.1667, 0.1308], ["N", 0.8333, 0.5, 0.1308], ["N", 0.0, 0.8333, 0.1308], ["N", 1.0, 0.3333, 0.1308], ["Ga", 0.1667, 0.6667, 0.1747], ["Ga", 0.3333, 1.0, 0.1747], ["Ga", 0.1667, 0.1667, 0.1747], ["Ga", 0.3333, 0.5, 0.1747], ["Ga", 0.5, 0.8333, 0.1747], ["Ga", 0.5, 0.3333, 0.1747], ["Ga", 0.6667, 0.6667, 0.1747], ["Ga", 0.8333, 1.0, 0.1747], ["Ga", 0.6667, 0.1667, 0.1747], ["Ga", 0.8333, 0.5, 0.1747], ["Ga", 0.0, 0.8333, 0.1747], ["Ga", 1.0, 0.3333, 0.1747], ["N", 0.0, 0.5, 0.1891], ["N", 0.1667, 0.8333, 0.1891], ["N", 0.0, 0.0, 0.1891], ["N", 0.1667, 0.3333, 0.1891], ["N", 0.3333, 0.6667, 0.1891], ["N", 0.3333, 0.1667, 0.1891], ["N", 0.5, 0.5, 0.1891], ["N", 0.6667, 0.8333, 0.1891], ["N", 0.5, 0.0, 0.1891], ["N", 0.6667, 0.3333, 0.1891], ["N", 0.8333, 0.6667, 0.1891], ["N", 0.8333, 0.1667, 0.1891], ["Ga", 0.0, 0.5, 0.233], ["Ga", 0.1667, 0.8333, 0.233], ["Ga", 0.0, 0.0, 0.233], ["Ga", 0.1667, 0.3333, 0.233], ["Ga", 0.3333, 0.6667, 0.233], ["Ga", 0.3333, 0.1667, 0.233], ["Ga", 0.5, 0.5, 0.233], ["Ga", 0.6667, 0.8333, 0.233], ["Ga", 0.5, 0.0, 0.233], ["Ga", 0.6667, 0.3333, 0.233], ["Ga", 0.8333, 0.6667, 0.233], ["Ga", 0.8333, 0.1667, 0.233], ["N", 0.1667, 0.6667, 0.2473], ["N", 0.3333, 1.0, 0.2473], ["N", 0.1667, 0.1667, 0.2473], ["N", 0.3333, 0.5, 0.2473], ["N", 0.5, 0.8333, 0.2473], ["N", 0.5, 0.3333, 0.2473], ["N", 0.6667, 0.6667, 0.2473], ["N", 0.8333, 1.0, 0.2473], ["N", 0.6667, 0.1667, 0.2473], ["N", 0.8333, 0.5, 0.2473], ["N", 0.0, 0.8333, 0.2473], ["N", 1.0, 0.3333, 0.2473], ["H", 0.3333, 1.0, 0.2702], ["H", 0.1667, 0.1667, 0.2702], ["H", 0.3333, 0.5, 0.2702], ["H", 0.5, 0.8333, 0.2702], ["H", 0.6667, 0.6667, 0.2702], ["H", 0.6667, 0.1667, 0.2702], ["H", 0.8333, 0.5, 0.2702], ["H", 0.0, 0.8333, 0.2702], ["H", 1.0, 0.3333, 0.2702], ["O", 0.7431, 0.5871, 0.7687], ["O", 0.5147, 0.5148, 0.9606], ["O", 0.1816, 0.8554, 0.8525], ["O", 0.9013, 0.447, 0.7336], ["Zr", 0.8407, 0.4843, 0.6922], ["O", 0.3027, 0.7354, 0.8319], ["O", 0.3459, 0.7032, 0.9601], ["Zr", 0.7042, 0.6412, 0.8098], ["O", 0.2535, 0.5159, 0.8596], ["O", 0.536, 0.0649, 0.7827], ["Zr", 0.8009, 0.4708, 0.8595], ["O", 0.4856, 0.9674, 0.6692], ["O", 0.7595, 0.6386, 0.8547], ["O", 0.5659, 0.3206, 0.7653], ["O", 0.6233, 0.8698, 0.8895], ["O", 0.2618, 0.897, 0.7898], ["O", 0.0043, 0.5771, 0.8479], ["Zr", 0.6166, 0.0458, 0.7005], ["O", 0.6517, 0.0818, 0.9114], ["O", 0.1239, 0.9819, 0.9017], ["O", 0.2213, 0.0179, 0.7248], ["Zr", 0.4372, 0.9501, 0.8189], ["O", 0.3686, 0.6554, 0.6684], ["O", 0.7351, 0.4508, 0.8174], ["O", 0.0192, 0.4824, 0.9624], ["O", 0.2795, 0.1672, 0.775], ["O", 0.5069, 0.8203, 0.7912], ["O", 0.0511, 0.6953, 0.907], ["O", 0.9655, 0.2278, 0.8734], ["O", 0.4297, 0.0958, 0.8434], ["Zr", 0.5965, 0.2312, 0.9151], ["O", 0.005, 0.5584, 0.7851], ["O", 0.5042, 0.4892, 0.6708], ["O", 0.259, 0.3718, 0.8143], ["O", 0.2482, 0.5764, 0.725], ["Nb", 0.9297, 0.9492, 0.8227], ["O", 0.1155, 0.5028, 0.9038], ["O", 0.8383, 0.6722, 0.9603], ["O", 0.8192, 0.6387, 0.6693], ["Zr", 0.3327, 0.5, 0.6929], ["Zr", 0.3822, 0.0562, 0.7535], ["O", 0.5373, 0.585, 0.9015], ["Zr", 0.4879, 0.2985, 0.6922], ["O", 0.539, 0.6491, 0.7281], ["O", 0.6571, 0.3521, 0.9546], ["O", 0.0446, 0.0055, 0.956], ["O", 0.3961, 0.3659, 0.7245], ["O", 0.6679, 0.4964, 0.7157], ["Nb", 0.1441, 0.351, 0.8868], ["O", 0.911, 0.816, 0.7155], ["O", 0.8068, 0.2398, 0.7789], ["O", 0.3419, 0.2014, 0.9611], ["Zr", 0.2209, 0.1628, 0.9272], ["O", 0.9464, 0.7859, 0.8118], ["O", 0.4995, 0.0163, 0.9575], ["O", 0.5051, 0.5447, 0.7881], ["O", 0.6855, 0.822, 0.6711], ["Zr", 0.7832, 0.4039, 0.7751], ["O", 0.7308, 0.2669, 0.8723], ["Zr", 0.9979, 0.8205, 0.9291], ["O", 0.1886, 0.35, 0.6705], ["O", 0.7596, 0.847, 0.7991], ["Zr", 0.0954, 0.4773, 0.7542], ["O", 0.8439, 0.9418, 0.8585], ["O", 0.3387, 0.1644, 0.6681], ["O", 0.647, 0.8483, 0.9574], ["Zr", 0.0999, 0.7362, 0.8114], ["Nb", 0.6628, 0.7257, 0.8785], ["O", 0.7801, 0.1465, 0.6745], ["Zr", 0.5182, 0.8771, 0.9315], ["O", 0.6576, 0.9544, 0.7405], ["Nb", 0.0835, 0.9296, 0.6956], ["Zr", 0.3673, 0.5905, 0.8188], ["Zr", 0.7504, 0.0871, 0.8714], ["Zr", 0.1915, 0.6733, 0.873], ["O", 0.2716, 0.6004, 0.7801], ["O", 0.3324, 0.7786, 0.9056], ["O", 0.03, 0.0229, 0.6696], ["Zr", 0.7096, 0.0238, 0.7831], ["O", 0.133, 0.828, 0.671], ["O", 0.6832, 0.4366, 0.8996], ["O", 0.3992, 0.1573, 0.9031], ["O", 0.9893, 0.4974, 0.669], ["O", 0.5319, 0.1643, 0.7182], ["Nb", 0.1623, 0.2197, 0.7906], ["Zr", 0.1578, 0.6404, 0.9392], ["O", 0.9476, 0.0969, 0.7968], ["O", 0.8035, 0.746, 0.9089], ["Zr", 0.7131, 0.7038, 0.6983], ["O", 0.2362, 0.2442, 0.8796], ["O", 0.1304, 0.0735, 0.8279], ["Zr", 0.2587, 0.0638, 0.8634], ["O", 0.3931, 0.8902, 0.7347], ["O", 0.6694, 0.3369, 0.6692], ["O", 0.1357, 0.8007, 0.9599], ["Nb", 0.5481, 0.4724, 0.7524], ["O", 0.654, 0.0253, 0.8318], ["Zr", 0.4344, 0.7488, 0.7494], ["O", 0.1539, 0.3032, 0.9278], ["O", 0.5585, 0.6699, 0.84], ["O", 0.1144, 0.3096, 0.7601], ["Zr", 0.6654, 0.5522, 0.9338]]}, "definitions": "The barrier for holes is the channel's valence edge less the insulator's, and that for electrons is the insulator's conduction edge less the channel's. By our own rule, the glass's valence edge passes over one filled level for every 20 anions, which in oxides usually puts it 0.2 to 0.7 eV under the highest, and with nitrogen can put it further. Its conduction edge passes over up to as many empty levels that are spread over fewer than ten atoms.", "run_times": ["r²SCAN and HSE06 on the channel's crystal (4 atoms): 11 s on 16 vCPUs (Intel Xeon).", "melt, quench and vibrations of the glass with PET-MAD, 6 runs (93 atoms): 754 to 887 s each on 4 vCPUs (Intel Xeon).", "r²SCAN relaxation of the glass in the DFT code, 6 runs (93 atoms): 118 to 529 s each on 16 vCPUs (AMD EPYC, Intel Xeon).", "levels of the glass in the DFT code, once with HSE06 and twice with dielectric-dependent PBE0, 6 runs (93 atoms): 171 to 803 s each on 16 vCPUs (AMD EPYC, Intel Xeon).", "melt and quench of the insulator on the channel with PET-MAD, 10 runs (270 atoms): 630 to 1,645 s each on 16 vCPUs (AMD EPYC, Intel Xeon).", "r²SCAN relaxation of the stack in the DFT code, 10 runs (360 atoms): 341 to 605 s each on 16 vCPUs (AMD EPYC, Intel Xeon)."]}